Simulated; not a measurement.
{"formula": "K3Gd3P4S16", "space_group": "C2/c", "property": "magnetic ground state among collinear orders", "method": {"name": "r²SCAN+rVV10", "program": "dft", "known_error": "On compounds whose moments are Gd's in our tests, it told rightly whether a magnet has a net moment or is an antiferromagnet in 74 of 88, and gave a net moment to 14 of the 68 antiferromagnets. Its competing phases and elements may have used any of our builds. Put on one zero, their energies agreed within 0.13 meV per atom in nine of ten, but about one magnetic run in fifty ended in another state."}, "notes": ["The moments are spins alone, and a site's is that within a sphere whose radius is about 0.4 of its atom's shortest bond.", "A label such as Gd1 counts that element's sites, in the structure's order.", "The gap in r²SCAN+rVV10 is typically 20 to 30% too narrow, by our tests."], "caution": "Some of these results are doubtful; see the notes after them.", "values": {"magnetic_order": "ferromagnetic", "kind_of_order_is_decided_in_this_method": false, "net_moment_μB_per_formula_unit": 21.0, "magnetisation_T": 0.37, "site_moments_μB": {"Gd1": 6.99, "Gd2": 6.98}, "list_of_orders": [{"order": "parallel spins", "energy_meV_per_magnetic_atom": 0}, {"order": "spins opposed in none of the Gd1–Gd2 pairs at 4.58 Å, none of the Gd2–Gd2 pairs at 4.92 Å, all at 4.98 Å and all of the Gd1–Gd2 pairs at 5.87 Å", "energy_meV_per_magnetic_atom": 0.1}, {"order": "spins opposed in half of the Gd1–Gd2 pairs at 4.58 Å, none of the Gd2–Gd2 pairs at 4.92 Å, none at 4.98 Å and half of the Gd1–Gd2 pairs at 5.87 Å", "energy_meV_per_magnetic_atom": 0.1}]}, "structure": {"cell": {"a": 15.991, "b": 11.561, "c": 14.473, "beta": 90.6}, "sites": [["K", "4a", 0, 0, 0], ["K", "8f", 0.2091, 0.1789, 0.338], ["Gd", "4e", 0, 0.7504, 0.25], ["Gd", "8f", 0.1301, 0.3823, 0.0124], ["P", "8f", 0.0817, 0.3164, 0.5228], ["P", "8f", 0.185, 0.1463, 0.8605], ["S", "8f", 0.0068, 0.2626, 0.4161], ["S", "8f", 0.0194, 0.4362, 0.6045], ["S", "8f", 0.0915, 0.0484, 0.8056], ["S", "8f", 0.1113, 0.1826, 0.6071], ["S", "8f", 0.1584, 0.3169, 0.8272], ["S", "8f", 0.1853, 0.3956, 0.4729], ["S", "8f", 0.1863, 0.1329, 0.0015], ["S", "8f", 0.2012, 0.3985, 0.189]], "relaxed_in": "r²SCAN+rVV10", "starting_structure": "a calculated one from the Materials Project"}, "ground_state": {"method": "r²SCAN+rVV10", "program": "dft", "energy_above_hull_meV_per_atom": 0}, "notes_on_the_results": {"notes": ["By their coarse meshes of k-points, the list's energies can be several meV off.", "The lowest orders that were compared lie within 1 meV per magnetic atom of each other, so in this method the crystal would order only below about 10 K, if at all, unless other pairs of spins couple more strongly.", "The magnetic order is undecided, since the lowest states are too close to rank with confidence. One of them has a net moment of 7.0 μB per formula unit, and the values are for another. The pairs that S bridges at over 140° are Gd–S–Gd at 5.87 Å (149°).", "This is the lowest state found from 14 collinear starts. The list's distances and energies, per Gd, are from rougher runs with fewer k-points, on the structure relaxed from parallel spins. The list leaves out further states, from +0.1 up."]}}